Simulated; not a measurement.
{"formula": "In5Ga2Bi5", "space_group": "C2/m", "property": "plasma frequency and Fermi velocity", "method": {"name": "r²SCAN+rVV10", "program": "The DFT code and BoltzTraP2 26.3.1", "known_error": "In our tests on 28 metals, its plasma frequencies missed the measured ones by 13% in the median and were mostly too high, most of all in the magnets Fe and FeSn, at 1.7 and 2.6 times the measured."}, "notes": ["BoltzTraP2 interpolated the bands from 10550 irreducible k-points. The sums over the Fermi surface are at 300 K, without spin–orbit coupling. The plasma frequency is Drude's, unscreened. All electrons are taken to have one mean free path λ, which isn't calculated. Correlations that make electrons heavier are left out."], "caution": "The crystal's structure or ground state is in some doubt; see the notes after the results.", "structure": {"cell": {"a": 9.268, "b": 5.696, "c": 12.965, "beta": 91.61}, "sites": [["In", "2a", 0, 0, 0], ["In", "4i", 0.1684, 0, 0.7949], ["In", "4i", 0.1626, 0, 0.5502], ["Ga", "4i", 0.4584, 0, 0.7301], ["Bi", "2d", 0, 0.5, 0.5], ["Bi", "4i", 0.1412, 0, 0.2967], ["Bi", "4i", 0.3439, 0, 0.0947]], "relaxed_in": "r²SCAN+rVV10", "starting_structure": "a calculated one from the Alexandria database"}, "values": {"plasma_frequency_eV": 5.19, "rms_fermi_velocity_1e5_m_per_s": 8.39, "resistivity_times_mean_free_path_1e-16_ohm_m2": 16.5, "lowest_plasma_frequency_eV": 3.43, "highest_plasma_frequency_eV": 6.75, "resistivity_times_mean_free_path_along_best_axis_1e-16_ohm_m2": 11.0, "resistivity_times_mean_free_path_along_worst_axis_1e-16_ohm_m2": 31.3}, "ground_state": {"method": "r²SCAN+rVV10", "program": "dft", "energy_above_hull_meV_per_atom": 122, "magnetic_order": "none"}, "notes_on_the_results": {"notes": ["The plasma frequency is 6.75 eV along b, 4.87 at 22° from [10−1] and 3.43 at 3° from [101], with a root mean square of 5.19. On their own k-mesh, these sums have 0.42 states per eV and atom at the Fermi level.", "The resistivity times λ is 11.0 × 10⁻¹⁶ Ω m² along b, 16.8 at 23° from [10−1] and 31.3 at 4° from [101], with a harmonic mean of 16.5.", "The remaining notes are on the crystal's structure and ground state.", "Started from a learned potential's guess instead, DFT relaxes the crystal into another form, with space group C2/m and 28.53 Å³ per atom, which is 21 meV per atom lower, and which the energy above the hull doesn't count."]}, "run_times": {"this_property": ["r²SCAN+rVV10 single point with band energies, 17 runs (12 atoms, 147 k-points): from 14 s (bands at 59 k-points) to 4.0 min (bands at 1,794 k-points) on 16 vCPUs, summing to 25 min.", "BoltzTraP2, band interpolation and Boltzmann transport, 4 runs (12 atoms): from 5 s (9 bands, 59 irreducible k-points) to 14 s (10 bands, 1,214 irreducible k-points) on 4 vCPUs (AMD EPYC), summing to 33 s.", "BoltzTraP2, band interpolation and Boltzmann transport, 2 runs (12 atoms, 10 bands): 32 s (3,589 irreducible k-points) and 5.6 min (10,550 irreducible k-points) on 32 vCPUs (AMD EPYC).", "Together these used 10 vCPU-hours."]}}